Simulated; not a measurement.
{"material": "amorphous B₈₀N₂₀ at 2.949 g/cm³", "nominal_atomic_percent": {"B": 80.0, "N": 20.0}, "how_its_cells_were_made": "Learned potentials (NEPs) cooled 6 melts of about 100 atoms (starting temperature 4000 to 4300 K) at 8.7 to 38 K/ps, at the stated density. Of several coolings of each, the amorphous one of lowest energy was annealed by the learned potential PET-MAD. The amorphous ones were 6 from NEP89. VASP, in r²SCAN+rVV10 without spin, then relaxed each glass's atoms at 0 K. Springs hindered gas molecules from forming while it was hot. The density is an input. So fast a quench leaves far more dangling bonds than a real film has, and the composition may really crystallise or unmix.", "cell": "Number 2 of 6. One cell's values scatter about the glass's.", "atoms_in_the_cell": {"B": 80, "N": 20}, "structure": {"method": "A learned potential's quench, last relaxed in r²SCAN+rVV10 by our DFT code.", "cubic_cell_side_angstrom": 8.639, "positions_angstrom": {"B": [[6.91, 1.54, 4.84], [3.82, 5.26, 3.54], [4.2, 8.57, 0.01], [1.78, 1.53, 0.06], [2.06, 7.13, 5.12], [6.18, 8.17, 7.05], [0.73, 3.91, 7.15], [4.44, 6.45, 7.33], [8.35, 2.4, 6.82], [7.81, 6.06, 4.76], [2.39, 8.23, 0.3], [0.0, 0.65, 6.84], [6.65, 8.25, 0.84], [1.54, 0.77, 5.97], [7.86, 1.68, 3.22], [4.69, 4.38, 0.23], [8.19, 1.6, 1.14], [7.37, 3.95, 0.27], [2.97, 6.9, 3.35], [5.34, 4.37, 3.76], [0.46, 7.24, 4.48], [2.39, 2.28, 5.75], [3.35, 2.32, 0.17], [4.58, 0.46, 1.82], [5.75, 2.06, 0.17], [6.86, 5.66, 6.18], [5.44, 5.88, 2.75], [4.76, 2.8, 3.23], [0.45, 6.14, 5.97], [1.39, 2.08, 7.12], [3.75, 6.04, 1.95], [2.73, 4.84, 8.36], [1.03, 3.62, 1.01], [8.47, 7.94, 7.87], [1.2, 5.03, 2.82], [0.47, 5.88, 0.07], [6.73, 6.03, 7.95], [7.03, 3.83, 6.16], [4.91, 7.53, 4.71], [3.84, 8.61, 6.21], [4.01, 4.74, 5.16], [6.9, 6.03, 1.73], [2.09, 1.35, 2.89], [2.52, 4.19, 3.53], [1.11, 4.26, 4.47], [6.47, 7.13, 5.25], [5.19, 6.51, 1.17], [5.34, 2.68, 6.18], [3.32, 0.13, 3.07], [2.19, 2.42, 1.43], [2.06, 7.26, 7.51], [7.74, 3.44, 2.63], [6.83, 4.86, 3.04], [0.08, 0.16, 5.1], [5.14, 0.23, 3.42], [6.15, 7.33, 3.41], [3.58, 6.33, 4.85], [1.27, 6.69, 2.83], [4.09, 0.45, 4.66], [2.59, 5.42, 6.06], [6.12, 1.67, 3.18], [5.19, 1.8, 4.57], [3.11, 2.74, 2.83], [2.39, 4.05, 1.9], [5.64, 4.43, 5.5], [0.78, 0.32, 0.7], [0.77, 1.37, 3.98], [5.08, 6.11, 5.83], [3.94, 1.71, 5.76], [2.76, 7.5, 1.88], [8.39, 4.71, 3.62], [1.12, 7.2, 1.05], [6.0, 3.34, 2.31], [3.62, 3.31, 6.44], [8.63, 3.0, 4.21], [7.14, 0.16, 5.81], [0.02, 7.8, 2.55], [1.87, 2.7, 4.25], [6.99, 1.15, 7.45], [0.4, 0.76, 2.41]], "N": [[5.9, 2.06, 7.33], [2.4, 8.17, 6.2], [3.38, 4.87, 1.1], [3.66, 3.59, 7.95], [5.24, 5.78, 8.43], [2.97, 6.0, 7.4], [4.68, 8.08, 7.3], [6.97, 1.1, 0.46], [5.89, 3.5, 0.76], [7.8, 3.66, 7.44], [1.2, 4.8, 5.93], [4.44, 1.4, 0.56], [0.6, 6.75, 7.36], [5.18, 8.0, 1.02], [1.25, 4.51, 8.43], [7.25, 7.48, 2.15], [7.61, 5.44, 0.44], [8.28, 3.14, 1.21], [7.01, 7.54, 8.13], [7.76, 2.73, 5.42]]}}, "density": {"method": "It's an input.", "g_per_cm3": 2.95}, "pressure": {"method": "The static pressure at that density, in r²SCAN+rVV10 by our DFT code.", "known_error": "It was within 1.5 GPa of VASP's in 19 films. It depends on the quench, and isn't a prediction of a deposited film's stress.", "caution": "Some of these results are doubtful; see the notes after them.", "gpa": 11.9, "notes_on_the_results": {"caution": ["At this density the quenched network is strongly compressed, so the values below aren't those of a film that is free of stress."]}}, "thermal_conductivity": {"method": "Calculated by the harmonic theory of Allen and Feldman, in r²SCAN+rVV10 without spin, by our plane-wave PAW DFT code. That relaxed the cell's atoms again at its volume, to 0.003 eV/Å, and found its force constants by perturbation theory, at 500 eV and the k-point (¼, ¼, ¼). They were interpolated to 4×4×4 wavevectors. The long-ranged forces of the Born charges are left out in this cell, where the filled and empty levels at that k-point, which may be a defect's, lie within 0.5 eV, and the levels there are smeared by 0.05 eV. A mode's diffusivity sums its couplings to the others by the heat flux, and we gave that sum's delta function a Gaussian's standard deviation of 2.4 meV, which is four spacings of the lower half of the modes. The modes have Bose–Einstein statistics, and the structure is frozen at every temperature. Anharmonicity, the long free paths of sound waves, any electrons' heat and a film's interfaces are left out.", "known_error": "It failed its check, and can read far too low. For 17 films of silicon nitride, silicon and carbon at room temperature, it gave a median 0.7 of the measured value, and 0.4 to 1.0 for eight in ten. It told them apart no better than one constant does. Hydrogenated silicon came out at a third of the measured value, and a bulk diamond-like carbon at under a tenth. Three carbon films read 0.8 to 1.5 at room temperature, and 0.4 to 0.9 at 100 K.", "cautions": ["Some of these results are doubtful; see the notes after them."], "at_300_k_w_per_m_k": 2.11, "along_x_y_and_z_at_300_k_w_per_m_k": [2.3, 2.14, 1.9], "by_temperature_w_per_m_k": {"100 K": 0.516, "150 K": 0.977, "200 K": 1.42, "250 K": 1.8, "300 K": 2.11, "400 K": 2.54, "500 K": 2.81, "600 K": 2.98}, "notes_on_the_results": {"cautions": ["In this cell, halving or doubling the Gaussian changes the value at 300 K by 13%.", "In this cell, halving or doubling the Gaussian changes the value at 100 K by 39%."]}}, "run_times": ["r²SCAN+rVV10 relaxation, perturbation theory and Allen–Feldman sums in our DFT code (100 atoms): 258 s on 16 vCPUs (AMD EPYC)."]}